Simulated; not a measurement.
{"formula": "Mg3CoPd2In3", "space_group": "P-62m", "property": "altermagnetism and spin splitting", "method": {"name": "r²SCAN", "program": "dft", "known_error": "Its classing of a given order agreed with a second analysis for all 137 antiferromagnets in our tests, so it is as sure as the calculated order and structure."}, "notes": ["The remaining notes are on the crystal's structure and ground state.", "r²SCAN puts the magnetic metals Cr, Fe and Co too low in energy beside many of their compounds, so one that has been made can seem unstable, most of all where that element is among its competing phases.", "r²SCAN can give a metal moments that are too large, or that the real one lacks, and can choose the wrong order."], "caution": "The crystal's structure or ground state is in some doubt; see the notes after the results.", "values": {"is_altermagnet": false, "largest_spin_moment_within_a_sphere_μB": 1.39}, "structure": {"cell": {"a": 7.644, "c": 3.22}, "sites": [["Mg", "3f", 0.3897, 0, 0], ["Co", "1a", 0, 0, 0], ["Pd", "2d", "1/3", "2/3", 0.5], ["In", "3g", 0.724, 0, 0.5]], "relaxed_in": "r²SCAN", "starting_structure": "a calculated one from the Alexandria database"}, "ground_state": {"method": "r²SCAN", "program": "dft", "energy_above_hull_meV_per_atom": 66, "magnetic_order": "antiferromagnetic"}, "notes_on_the_results": {"notes": ["In the calculated order, spins are opposed in all of the Co–Co pairs at 3.22 Å. The real crystal's pattern can be another.", "It isn't an altermagnet, since a translation takes one spin's atoms to the other's, which makes the two spins' bands the same at every k-point. None of the orders that were searched is one.", "The remaining notes are on the crystal's structure and ground state.", "In its magnetic order, a distortion shifts atoms by up to 0.01 Å, which is averaged out in the structure that is given."]}}